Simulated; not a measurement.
{"property": "binding of a point defect to a dislocation", "host": "InP", "host_structure": "zinc-blende", "dislocation": "Lomer edge dislocation", "burgers_vector": "1/2⟨110⟩, 4.18 Å long", "line": "⟨110⟩", "glide_plane": "{001}", "core": "In core", "form": "5/7 ring (rings as seen along the line)", "defect": "Te in place of P", "series": ["Substitutes for P, and its vacancy, at the Lomer edge dislocation (In core) in InP, by defect", "Te in place of P at the dislocations of InP, by dislocation"], "definition": "The defect's energy in the perfect crystal less that at its best place found at the core, each over the same cell without it, so that a positive value means attraction. The defect is defined by the atoms added and removed, and may take any shape. The main value has the Fermi level at the middle of each method's own gap, and on each side the charge that HSE06 makes stable there, among those found. The cores' own bands keep their filling.", "cell": "A periodic cell of 560 atoms, 16.7 Å long along the line, has two straight dislocations of opposite sign. Each lies 21 Å from the nearest other, and the cell was strained to cancel its mean stress, except along the line. The two cores are chemically unlike, and can carry opposite charges, which shifts each one's electrostatic potential. One dislocation takes the defect.", "method": "Plane-wave PAW DFT in our DFT code, at 0 K, with no vibrations or spin–orbit coupling. Every run has a cutoff of 330 eV (the middle of its fade, and below the program's default for many elements) and Gaussian smearing of 0.01 eV. r²SCAN relaxed the structures, at its own lattice. The values in HSE06 and a dielectric-dependent r²SCAN hybrid (10.3% exact exchange, which is 1/ε∞ in r²SCAN) are single points on those. Each supercell's energy follows our DFT code's search for lower electronic states, magnetic ones included. The reference is a perfect supercell of 576 atoms with the same length along the line. Forces are under 0.02 eV/Å, at the k-point (¼, ¼, ¼). Charged cells have Kumagai and Oba's correction, with r²SCAN's static permittivity (a mean of 12.7), and the two cells are aligned by the potential at the atoms farthest from the cores. A charge counts only where our own test finds its carriers bound to the defect, and not spread through the cell or along a core. A carrier that only a hybrid's own relaxation would trap is missed.", "search": "At the core the learned potential PET-MAD made 55 relaxations, from unlike sites and from random leaps. At each charge of the main search another learned potential relaxed 33 starts. DFT relaxed 15 structures: the lowest of those and some sites picked for their strain or bonding, and at other charges its own lowest and some with a bond opened. The perfect crystal was searched likewise, with 3 in DFT.", "known_errors": "This kind of calculation missed its small check against measurements. In Si, r²SCAN binds neutral O 44% and neutral B 90% more strongly than measured, and neutral Au 53% more weakly, though measurements average over sites. A weaker check of sites, mostly against images of nitride alloys, passed with 9 of 10: in eight cases in GaN, AlN and diamond (four from one experiment) r²SCAN puts the solute on the observed side of the core, as its size alone would, and in GaN it picks the dislocation that gathers more Al, but not the one that gathers more Mg. Binding energies in other hosts, and the charge levels, are unchecked. In 15 repeats, a cell with 1.8 times the atoms changed r²SCAN's binding by 0.025 eV (3%) on average, and by up to 0.08 eV (20%) for a charged dopant in GaAs. In 5, a longer line changed it by 0.016 eV (1%) on average. In 29 random cases, two searches from different seeds, one twice as wide and neither with exchanges of atoms, gave main values within 0.05 eV in 25. For a vacancy and an interstitial in SiC they differed by 0.6 and 0.7 eV (19 and 66%). In 6 cases the energy at some charge differed by over 0.1 eV, so the other charges and the levels are less sure. On 67 bindings in 14 semiconductors, r²SCAN in VASP differed by 0.024 eV (2%) on average, and at most by 0.18 eV (43%), for Cu in InP. That leaves out five in which VASP ended in another spin state, and those in which it gave no value. In 58 tests of r²SCAN, PBEsol and RPBE on small cells, these settings gave forces within 0.5% of those at 600 eV with the default cores.", "doubts": ["A charged defect's binding here includes the electrostatic potential of a charged line, which depends on the distance to the other core, and in a real crystal on its screening.", "Some of these results are doubtful; see the notes after them."], "charge": {"at_the_core": 1, "in_the_perfect_crystal": 1}, "binding_energy_eV": {"r²SCAN": 0.94, "HSE06": 0.97, "dielectric-dependent r²SCAN hybrid": 0.98}, "agreement": "All find attraction. They span 0.04 eV, or 4% of their mean size.", "by_charge": {"+3": {"r²SCAN at the core": "4 In at 2.93–3.16 Å, 0.0 μB, but not stable while the clean core is neutral, so the core itself may hold these carriers", "r²SCAN in the perfect crystal": "not calculated"}, "+2": {"r²SCAN at the core": "4 In at 2.93–3.16 Å, 1.0 μB, but not stable while the clean core is neutral, so the core itself may hold these carriers", "r²SCAN in the perfect crystal": "not calculated"}, "+1": {"r²SCAN at the core": "4 In at 2.93–3.17 Å, 0.0 μB", "r²SCAN in the perfect crystal": "4 In at 2.86 Å, 0.0 μB", "binding_eV": {"r²SCAN": 0.94, "HSE06": 0.97}}, "0": {"r²SCAN at the core": "leaves electrons in a band", "r²SCAN in the perfect crystal": "leaves electrons in a band"}, "−1": {"r²SCAN at the core": "leaves electrons in a band", "r²SCAN in the perfect crystal": "leaves electrons in a band"}}, "charge_levels": {"about": "Transitions between the charges that count, in eV above the perfect crystal's valence edge, so with no shallow, hydrogen-like ones. HSE06 has only the charges that r²SCAN makes stable, or nearly so, in or near its gap, at the core or in the crystal. The core's are given only within the window in which the clean core stays neutral, as judged by the clean array's bands and by opening a bond to trap two carriers.", "r²SCAN": {"crystal's_gap": 1.03, "in_the_perfect_crystal": "none found", "window": [0.37, 0.61], "at_the_core": "none found", "binding_eV_with_the_Fermi_level_at_the_window's_ends": [0.94, 0.94]}, "HSE06": {"crystal's_gap": 1.36, "in_the_perfect_crystal": "none found", "window": [0.59, 0.91], "at_the_core": "none found", "binding_eV_with_the_Fermi_level_at_the_window's_ends": [0.97, 0.97]}}, "by_place": {"about": "r²SCAN's binding at each unlike place that it relaxed, with the charge +1 there and in the perfect crystal. ", "columns": ["x from the core's middle (Å)", "y", "the clean site's volume (% over the crystal's)", "nearest atoms", "binding (eV)"], "rows": [[0.0, 2.3, 22.1, "4 In at 2.93–3.17 Å", 0.94], [-3.2, -0.1, 1.1, "4 In at 2.80–2.99 Å", 0.42], [-4.6, 2.8, 3.2, "4 In at 2.87–2.99 Å", 0.4], [-7.4, -0.1, 0.9, "4 In at 2.84–2.98 Å", 0.29], [0.0, -6.3, -5.9, "4 In at 2.78–2.82 Å", 0.03], [-10.3, -9.0, -0.3, "4 In at 2.84–2.87 Å", -0.01, "between the dislocations"]]}, "structures_in_r²SCAN": {"about": "Of the main states. Atoms are given in Å from the guest, with z along the line, and at the core y normal to {001}. The crystal's nearest neighbours are 2.56 Å apart. A Löwdin charge depends on its basis, and suits only a comparison of the two places.", "clean_core": {"period_ang": 4.18, "in_8.35_ang_of_line": {"rings_of_3_4_5_or_7_atoms": {"5": 4, "7": 4}, "atoms_without_their_four_usual_neighbours": {"In bonded to 1 In and 3 P": 4}}, "shortest_and_longest_bonds_ang": {"In–P": [2.47, 2.79], "In–In": [2.74, 2.74]}, "least_and_greatest_bond_angle_deg": [99, 133]}, "at_the_core": {"ang_from_the_core's_middle": 2.3, "side": "away from the extra half-plane (stretched)", "clean_site's_Voronoi_volume_percent_over_the_crystal's": 22.1, "clean_site's_neighbours": {"In": 4}, "electron's_potential_energy_at_the_clean_site_over_the_far_atoms'_eV": -0.22, "nearest_atoms": "4 In at 2.93–3.17 Å", "ang_off_its_site": 0.1, "host_atoms_that_moved_over_0.3_bonds": 0, "Lowdin_charge_e": -0.02, "moment_added_to_the_cell_muB": 0.0, "charge_correction_eV": 0.05, "atoms": ["Te 0.00 0.00 0.00", "In 0.00 1.84 2.28", "In 0.00 1.84 -2.28", "In 2.90 -1.25 0.00", "In -2.91 -1.25 0.00", "P 0.00 0.11 -4.21", "P 0.00 0.11 4.21", "P 2.13 3.37 2.10", "P 2.13 3.37 -2.10", "P -2.13 3.37 -2.10", "P -2.13 3.37 2.10", "P 3.15 -2.55 2.15", "P 3.15 -2.55 -2.15", "P -3.15 -2.55 -2.15", "P -3.15 -2.55 2.15"]}, "in_the_perfect_crystal": {"nearest_atoms": "4 In at 2.86 Å", "ang_off_its_site": 0.0, "host_atoms_that_moved_over_0.3_bonds": 0, "Lowdin_charge_e": 0.07, "moment_added_to_the_cell_muB": 0.0, "charge_correction_eV": 0.06, "atoms": ["Te 0.00 0.00 0.00", "In -1.35 0.96 -2.33", "In -1.35 0.96 2.33", "In 2.69 0.96 0.00", "In 0.00 -2.86 0.00", "P 0.01 -0.01 -4.22", "P 0.01 -0.01 4.23", "P 3.66 -0.01 -2.13", "P 3.66 -0.01 2.13", "P 1.23 -3.45 2.13", "P 1.23 -3.45 -2.13", "P 2.43 3.47 0.00", "P -2.46 -3.45 0.00", "P -1.22 3.47 -2.11", "P -3.68 -0.01 2.11", "P -3.68 -0.01 -2.11", "P -1.22 3.47 2.11"]}}, "notes_on_the_results": {"doubts": ["So whatever happens over about 5 Å from a core may owe more to the cell than to a lone dislocation."]}, "run_times": ["r²SCAN relaxation of the host alone in the dipole's cell, with a search for lower electronic states, in our DFT code (560 atoms): 52 s on one H200.", "a search of a defect's sites and shapes, with the learned potential PET-MAD, 2 runs (560 to 576 atoms): 142 to 162 s each on 16 vCPUs (AMD EPYC, Intel Xeon).", "r²SCAN relaxation of the defect in the dipole's cell, with a search for lower electronic states, in our DFT code, 15 runs (560 atoms): 50 to 140 s each on one H100.", "relaxations with a learned potential, and not DFT, 8 runs (560 to 576 atoms): 2 to 7 s each on one shared H100.", "r²SCAN relaxation of the host after the guest has left, in the dipole's cell, with a search for lower electronic states, in our DFT code (560 atoms): 84 s on one H100.", "HSE06 single point of the defect in the dipole's cell, with a search for lower electronic states, in our DFT code, 3 runs (560 atoms): 123 to 131 s each on one H100.", "HSE06 single point of the host alone in the dipole's cell, with a search for lower electronic states, in our DFT code (560 atoms): 99 s on one H200.", "r²SCAN relaxation of carriers that the clean core traps, in the dipole's cell, with a search for lower electronic states, in our DFT code (560 atoms): 52 s on one H200.", "HSE06 single point of carriers that the clean core traps, in the dipole's cell, with a search for lower electronic states, in our DFT code (560 atoms): 107 s on one H100.", "r²SCAN relaxation of carriers that the clean core traps, in the dipole's cell, with a search for lower electronic states, in our DFT code (560 atoms): 63 s on one H100.", "dielectric-dependent r²SCAN hybrid single point of the defect in the dipole's cell, with a search for lower electronic states, in our DFT code (560 atoms): 159 s on one H100.", "dielectric-dependent r²SCAN hybrid single point of the host alone in the dipole's cell, with a search for lower electronic states, in our DFT code (560 atoms): 132 s on one H200.", "r²SCAN relaxation of the host alone in the perfect supercell, with a search for lower electronic states, in our DFT code (576 atoms): 46 s on one H100.", "r²SCAN relaxation of the defect in the perfect supercell, with a search for lower electronic states, in our DFT code, 3 runs (576 atoms): 53 to 68 s each on one H100.", "HSE06 single point of the defect in the perfect supercell, with a search for lower electronic states, in our DFT code (576 atoms): 140 s on one H100.", "HSE06 single point of the host alone in the perfect supercell, with a search for lower electronic states, in our DFT code (576 atoms): 111 s on one H200.", "dielectric-dependent r²SCAN hybrid single point of the defect in the perfect supercell, with a search for lower electronic states, in our DFT code (576 atoms): 183 s on one H100.", "dielectric-dependent r²SCAN hybrid single point of the host alone in the perfect supercell, with a search for lower electronic states, in our DFT code (576 atoms): 148 s on one H200."]}